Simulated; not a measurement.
{"formula": "CaLaN", "space_group": "P3m1", "property": "Bader charges", "method": {"name": "r²SCAN+rVV10, with Bader's analysis of the density", "program": "our DFT code", "known_error": "In our tests on over 100 crystals, our DFT code's and VASP's mean charges of an element differed by 0.01 e in the median, and by about 0.3 e at most, in perchlorates, where our DFT code's match a calculation with all the electrons."}, "notes": ["A Bader charge is not an oxidation state: in a salt it's usually smaller, and in an alloy it also counts how the atoms share the space.", "Our own script averages the atoms' charges, and gives any maximum of the density on a bond between two like atoms of a non-metal or metalloid to those atoms.", "Electrons between the atoms, as in an electride, count as an atom's unless the density has a maximum there."], "caution": "Some of these results are doubtful; see the notes after them.", "structure": {"cell": {"a": 4.02, "c": 6.107}, "sites": [["Ca", "1a", 0, 0, 0], ["La", "1b", "1/3", "2/3", 0.4709], ["N", "1a", 0, 0, 0.3754]], "relaxed_in": "r²SCAN+rVV10", "starting_structure": "a calculated one from the Alexandria database"}, "values": {"mean_charges_e": {"Ca": null, "La": null, "N": -1.86}, "mean_basin_volumes_Å3": {"Ca": 22.7, "La": 29.0, "N": 21.5}, "electrons_outside_the_atoms_per_formula_unit": null}, "ground_state": {"method": "r²SCAN+rVV10", "program": "our DFT code", "energy_above_hull_meV_per_atom": 113, "magnetic_order": "none"}, "notes_on_the_results": {"notes": ["The density has maxima away from the nuclei, whose 0.65 electrons per formula unit belong to no atom.", "Some are so faint that a small change of the density could remove them. Ca has +1.06 e with them and about +0.57 without and La has +1.46 e with them and about +1.29 without, so these charges are not settled.", "The basins leave out 14% of the cell, where the density is under 0.001 electrons per bohr³ or belongs to no atom.", "The remaining notes are on the crystal's structure and ground state.", "The crystal's relaxation moved far from the starting structure.", "The crystal's relaxation began in space group Cm with 3 atoms in the primitive cell, and ended within 0.03 Å of the higher symmetry of space group P3m1.", "Another structure of this formula, one from Alexandria in space group P4/nmm, lies 56 meV per atom below the crystal."]}, "run_times": {"this_property": ["Our DFT code, r²SCAN+rVV10 single point with Bader charges (3 atoms, 2,304 k-points): 9 s on 16 vCPUs (AMD EPYC)."]}}